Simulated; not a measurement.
{"formula": "ZrRu2Zn", "space_group": "P4/mmm", "property": "relaxed structure and formation energy", "method": {"name": "r²SCAN", "program": "dft", "known_error": "On alloys and other crystals with few anions or none in our tests, it missed measured formation enthalpies by 0.05 eV per atom and volumes by 1.5% on average. Its competing phases and elements may have used any of our builds. Put on one zero, their energies agreed within 0.13 meV per atom in nine of ten, but about one magnetic run in fifty ended in another state."}, "notes": ["A learned potential took the relaxation's first steps, and DFT finished it. No distortion of lower symmetry was looked for, except any that an order of spins or orbitals brings, so the crystal may be unstable against one.", "The hull is built from a list of measured and predicted phases of these elements, in the same method. Most of those were relaxed by a learned potential and then loosely by DFT, which in a few left the potential's cell as it was.", "In our tests the cohesive energies of 22 transition metals missed by 0.4 eV per atom on average, and a compound carries its elements' errors in proportion.", "The states at the Fermi level are averaged over about 0.1 eV.", "The formation energy is relative to ω-Zr (lower in r²SCAN than its usual form), hcp Ru and hcp Zn.", "Our list of phases has no other structure of this formula, so none was compared.", "The calculation leaves out spin–orbit coupling, which is strong on Ru, and can change or remove the moments, and with them the order and any gap."], "caution": "Some of these results are doubtful; see the notes after them.", "structure": {"cell": {"a": 4.315, "c": 3.273}, "sites": [["Zr", "1a", 0, 0, 0], ["Ru", "2e", 0, 0.5, 0.5], ["Zn", "1c", 0.5, 0.5, 0]], "relaxed_in": "r²SCAN", "before_relaxation": {"source": "a calculated one from the Alexandria database", "space_group": "P4/mmm", "cell": {"a": 4.338, "c": 3.333}, "sites": [["Zr", "1a", 0, 0, 0], ["Ru", "2e", 0, 0.5, 0.5], ["Zn", "1c", 0.5, 0.5, 0]]}}, "values": {"formation_energy_eV_per_atom": -0.343, "energy_above_hull_meV_per_atom": 81, "cohesive_energy_eV_per_atom": 5.28, "band_gap_eV": 0.0, "states_at_fermi_level_per_eV_per_atom": 0.85, "unenhanced_sommerfeld_coefficient_mJ_per_K2_per_mol_of_atoms": 2.0, "density_g_per_cm3": 9.78, "volume_Å3_per_atom": 15.23, "magnetic_order": "ferromagnetic", "kind_of_order_is_decided_in_this_method": true, "net_moment_μB_per_formula_unit": 0.54, "dimensions_of_bonding": 3, "is_polar": false, "nearest_neighbours_Å": {"Ru–Zn": 2.71, "Zr–Ru": 2.71}, "neighbours": {"Zr": "8 Ru at 2.71 Å, 4 Zn at 3.05 Å and 2 Zr at 3.27 Å", "Ru": "4 Zr at 2.71 Å, 4 Zn at 2.71 Å and 4 Ru at 3.05 Å", "Zn": "8 Ru at 2.71 Å and 4 Zr at 3.05 Å"}, "shortest_distances_of_other_pairs_Å": {"Zn–Zn": 3.27}, "lowest_mixture_of_other_formulas": [{"formula": "Zr5Ru6Zn", "space_group": "Immm", "share_of_atoms": 0.6, "formation_energy_eV_per_atom": -0.63, "structure_is_by_analogy": true}, {"formula": "RuZn3", "space_group": "I4/mmm", "share_of_atoms": 0.267, "formation_energy_eV_per_atom": -0.175, "structure_is_from": "the Materials Project"}, {"formula": "Ru", "share_of_atoms": 0.133}], "energy_above_that_mixture_meV_per_atom": 81}, "notes_on_the_results": {"notes": ["DFT often gives a metal weak moments that the real one lacks, so this one's may not be real."]}, "run_times": {"relaxation_and_ground_state": ["The learned potential PET-MAD, first guess at the structure, which DFT may not use (4 atoms): 8 s on 4 vCPUs (AMD EPYC).", "r²SCAN single point, 9 runs: from 7 s (4 atoms, 504 k-points, light settings) to 36 s (8 atoms, 252 k-points, spin-polarised, light settings) on 4 vCPUs (Intel Xeon), summing to 2.7 min.", "r²SCAN relaxation, 2 runs (4 atoms, 576 k-points, spin-polarised, 5 steps): 19 to 26 s each on 4 vCPUs (Intel Xeon).", "r²SCAN relaxation, 2 runs (4 atoms, 3,380 k-points): 19 s (6 steps) and 22 s (spin-polarised, 5 steps) on 16 vCPUs (Intel Xeon).", "r²SCAN single point with band energies (4 atoms, 3,380 k-points, bands at 326 k-points, spin-polarised): 12 s on 16 vCPUs (Intel Xeon).", "Together these used 29 vCPU-minutes."]}}